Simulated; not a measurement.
{"material": "amorphous SiO₂/largely crystalline HfO₂ with an oxide layer of 75% Sr and 25% Ba", "family": "dipole layers between amorphous silica and largely crystalline hafnia", "design": {"dopant": "Ba", "codopant": "Sr", "share": 75}, "added_cations_1e14_per_cm2": {"Ba": 1.81, "Sr": 5.44}, "method": "Learned potentials made this structure. NEP89 quenched the two films, and PET-MAD relaxed them, and then, with every mass set to 25 u, melted the middle of the stack at 5000 K, held it at 3200 K for 4.5 ps, cooled it to 1400 K in 9 ps and then to 100 K, and relaxed it. r²SCAN at 500 eV (PAW, Γ point, dipole correction) then relaxed it for up to 12 steps, towards 0.12 eV/Å. Atoms tagged 0 stayed where the potentials put them, and those tagged 2 moved as one body. The undoped stacks' and crystalline oxides' values were calculated beforehand in the DFT code, with the same PAW files. A threshold shift is the vacuum step of a blank, which is the same stack with a layer of HfO₂, less this stack's.", "check_against_measurements": "This method missed its check: for six elements, differences between mean shifts were 0.32 V off, where 0.25 was allowed and predicting no change gives 0.44. That supports a large change's direction, and not its size. The other quantities are unchecked. No measured shift was compared for Ba. Measured with Sr alone, in other stacks: the most negative of five caps of unknown dose (Kirsch et al., Applied Physics Letters, 2008), whose shifts were 0.25 to 0.6 V in size (Sivasubramani et al., VLSI Symposium 2007).", "limits": "There is no silicon channel, gate metal or fixed charge, and the layer was put at the interface by hand. The potentials have no explicit long-range electrostatics. PET-MAD's energies favour large dipoles more than r²SCAN's do, so it probably exaggerates differences between layers. The slab's free faces can set its gap. The melt's height is fixed by an assumed volume for each oxide, which the added thickness mostly repeats.", "note": "This is one small glass. Its step scatters from glass to glass by 0.6 to 1.2 V, depending on the layer, so only the mean of many is a prediction. A state's shares are as the DFT code divides it among the atoms, and another division would give other shares.", "zero_of_the_shifts": "The blank only adds HfO₂ to HfO₂, which should shift nothing, yet its vacuum step lies 0.26 ± 0.05 V from that of the stack with no layer, for an unknown cause. So the zero of these shifts is unsure by about that much, and those from the blank were mostly more negative than the measured ones.", "threshold_shift_of_all_cells_V": {"mean": -1.08, "standard_error": 0.088, "cells": 127, "mean_from_the_stack_with_no_layer": -0.823}, "r2SCAN": {"vacuum_step_hafnia_less_silica_eV": -0.489, "slab_gap_eV": 4.232, "highest_filled_state_shares": {"Si": 0.0, "O": 0.96, "Hf": 0.04, "Ba": 0.0, "Sr": 0.0}, "lowest_empty_state_shares": {"Si": 0.05, "O": 0.58, "Hf": 0.15, "Ba": 0.06, "Sr": 0.16}, "threshold_shift_V": -1.423, "largest_force_left_eV_per_angstrom": 0.318, "dopants": {"Ba": {"effective_coordination_number": 6.67, "oxygen_bond_angstrom": 2.799, "share_of_its_oxygens_on_Si": 0.67, "share_of_its_oxygens_on_Hf": 0.47}, "Sr": {"effective_coordination_number": 4.96, "oxygen_bond_angstrom": 2.479, "share_of_its_oxygens_on_Si": 0.5, "share_of_its_oxygens_on_Hf": 0.62}}, "Si_O_Si_bridges": 42, "oxygens_on_one_Si": 12, "O_O_bonds": 0}, "structure_from_the_learned_potentials": {"cell_angstrom": [10.5, 10.5, 29.0], "elements": "Si Si O O O O Si Si O Si Si Si O O Si O O O O O Si Si Si O Si Si O O Si Si O Si O O O O O Si Si O O O O O O O O O O O Si O Si O O O Si O O O Si O O O O O O O O Si Si O O O O O O O O Hf Hf O Hf Hf O O Hf O O Hf Hf O O O Hf O O O O O O O Hf O O Hf Hf Hf Hf O O Hf Hf O O O Hf Hf O O O O O O Hf O O Hf Hf O O O O Hf O O Hf O O O Hf O Hf O O Ba O Sr Sr O Sr O Sr Ba O O O Sr Sr O", "tags": "0101000101110111110101010110000011101111000110111011010110100001100110101222221122222221122112121212111111122221122122211121221212122111112211111111111111111111", "positions_angstrom": [[0.085, 1.847, 6.147], [1.054, 8.126, 9.171], [5.733, 1.923, 8.81], [1.634, 2.086, 11.068], [9.48, 2.924, 5.516], [9.494, 8.159, 6.087], [8.336, 3.964, 6.143], [2.35, 8.05, 11.871], [6.788, 7.422, 5.857], [3.277, 2.297, 11.144], [6.813, 2.254, 9.932], [5.435, 0.255, 11.712], [6.843, 3.628, 5.568], [10.23, 6.715, 12.854], [5.281, 7.956, 10.879], [2.07, 6.447, 11.775], [6.212, 5.633, 15.043], [1.659, 5.468, 14.237], [8.656, 5.58, 6.038], [8.416, 4.571, 14.798], [0.212, 9.227, 6.438], [0.239, 2.997, 11.224], [4.4, 2.756, 8.415], [7.839, 7.079, 13.536], [8.275, 7.118, 6.519], [8.82, 7.029, 9.624], [1.494, 8.776, 10.619], [4.267, 8.167, 5.076], [3.259, 9.254, 5.826], [3.869, 7.798, 8.194], [1.657, 8.867, 5.715], [5.261, 3.991, 5.829], [7.411, 10.476, 15.835], [8.26, 5.621, 10.183], [1.937, 8.754, 13.225], [4.216, 2.88, 5.204], [3.953, 8.123, 11.749], [7.482, 1.025, 17.019], [7.436, 5.534, 13.933], [3.645, 3.136, 9.78], [1.594, 2.156, 5.598], [10.28, 0.24, 5.951], [2.362, 7.375, 8.622], [4.93, 7.973, 9.334], [9.348, 9.244, 13.279], [8.092, 7.309, 8.139], [8.266, 1.785, 9.399], [3.984, 0.776, 11.108], [6.524, 3.825, 10.274], [3.715, 9.208, 7.396], [6.938, 5.193, 11.005], [8.663, 7.966, 10.989], [5.203, 6.975, 5.755], [5.972, 6.501, 11.137], [8.313, 3.641, 7.723], [6.547, 1.399, 11.275], [9.051, 7.838, 12.609], [0.012, 2.103, 7.749], [10.41, 6.995, 9.349], [4.516, 6.73, 7.195], [3.172, 1.799, 5.875], [5.078, 5.465, 5.129], [3.427, 1.845, 7.486], [0.572, 4.31, 12.119], [10.162, 3.497, 9.788], [3.462, 0.288, 5.319], [4.916, 3.97, 7.442], [5.562, 0.166, 13.279], [6.059, 9.351, 11.109], [9.313, 2.744, 8.617], [1.022, 5.707, 12.758], [0.502, 9.185, 8.057], [3.41, 2.432, 16.303], [4.293, 4.323, 22.111], [1.816, 2.568, 23.869], [4.625, 6.072, 23.923], [9.875, 2.565, 23.924], [1.816, 6.07, 23.87], [3.125, 0.868, 18.418], [9.33, 6.017, 18.349], [3.182, 9.569, 22.396], [7.065, 9.571, 23.868], [5.77, 7.818, 23.498], [0.519, 4.315, 23.499], [4.293, 0.82, 22.112], [1.765, 7.82, 21.91], [0.518, 7.816, 23.498], [5.72, 6.168, 19.724], [0.492, 9.609, 19.654], [0.521, 0.816, 23.499], [8.433, 9.568, 22.396], [2.809, 6.054, 20.279], [5.512, 4.165, 17.722], [9.545, 0.817, 22.111], [4.129, 2.703, 18.418], [7.015, 7.816, 21.911], [2.509, 7.945, 18.109], [1.816, 9.568, 23.869], [8.196, 6.015, 20.286], [7.067, 6.071, 23.87], [6.008, 2.766, 15.105], [2.997, 9.522, 20.236], [6.71, 4.406, 19.804], [7.146, 4.731, 12.555], [5.621, 2.598, 19.865], [1.535, 7.943, 19.88], [1.585, 4.399, 19.768], [3.182, 6.072, 22.396], [5.768, 0.819, 23.498], [4.624, 9.569, 23.923], [7.063, 2.568, 23.868], [3.868, 9.427, 18.168], [1.86, 1.209, 16.459], [9.876, 6.066, 23.921], [1.765, 4.319, 21.913], [5.619, 9.539, 19.416], [8.432, 2.566, 22.397], [8.432, 6.067, 22.396], [4.622, 2.572, 23.924], [7.927, 7.528, 18.153], [8.026, 4.37, 18.197], [0.522, 1.34, 17.948], [9.543, 4.315, 22.112], [8.143, 2.59, 20.235], [3.182, 2.571, 22.396], [7.015, 0.818, 21.912], [0.372, 2.543, 20.156], [5.767, 4.32, 23.5], [9.499, 2.562, 18.699], [7.012, 4.32, 21.913], [2.779, 9.981, 16.276], [1.765, 0.821, 21.911], [9.543, 7.818, 22.109], [6.915, 7.869, 19.813], [0.804, 1.627, 14.898], [5.068, 8.445, 16.962], [6.795, 0.712, 19.823], [2.927, 2.672, 20.214], [4.294, 7.821, 22.11], [9.875, 9.566, 23.923], [1.535, 0.808, 19.816], [0.375, 6.308, 19.575], [6.93, 3.956, 16.266], [7.984, 9.573, 20.368], [8.323, 2.389, 16.57], [7.936, 1.468, 13.612], [2.808, 4.223, 18.2], [4.155, 6.173, 18.002], [0.775, 0.306, 12.766], [3.683, 3.022, 12.478], [3.983, 4.074, 14.405], [8.302, 0.723, 18.399], [4.904, 0.497, 15.398], [1.255, 7.918, 15.536], [0.066, 4.198, 18.163], [9.751, 2.041, 12.013], [9.913, 6.45, 16.539], [7.28, 8.092, 15.93], [0.116, 4.13, 15.598], [5.965, 1.243, 17.662]]}, "structure_after_r2SCAN": {"cell_angstrom": [10.5, 10.5, 29.0], "elements": "Si Si O O O O Si Si O Si Si Si O O Si O O O O O Si Si Si O Si Si O O Si Si O Si O O O O O Si Si O O O O O O O O O O O Si O Si O O O Si O O O Si O O O O O O O O Si Si O O O O O O O O Hf Hf O Hf Hf O O Hf O O Hf Hf O O O Hf O O O O O O O Hf O O Hf Hf Hf Hf O O Hf Hf O O O Hf Hf O O O O O O Hf O O Hf Hf O O O O Hf O O Hf O O O Hf O Hf O O Ba O Sr Sr O Sr O Sr Ba O O O Sr Sr O", "tags": "0101000101110111110101010110000011101111000110111011010110100001100110101222221122222221122112121212111111122221122122211121221212122111112211111111111111111111", "positions_angstrom": [[0.085, 1.847, 6.147], [1.057, 8.134, 9.168], [5.733, 1.923, 8.81], [1.568, 2.214, 11.055], [9.48, 2.924, 5.516], [9.494, 8.159, 6.087], [8.336, 3.964, 6.143], [2.272, 8.147, 11.878], [6.788, 7.422, 5.857], [3.222, 2.311, 11.172], [6.816, 2.228, 9.953], [5.392, 0.253, 11.776], [6.843, 3.628, 5.568], [9.846, 6.806, 12.649], [5.213, 7.934, 10.902], [1.831, 6.584, 11.797], [5.739, 6.096, 14.703], [1.226, 5.858, 14.247], [8.656, 5.58, 6.038], [8.0, 5.098, 14.97], [0.212, 9.227, 6.438], [0.165, 3.136, 11.212], [4.4, 2.756, 8.415], [7.488, 7.401, 13.337], [8.275, 7.118, 6.519], [8.789, 7.073, 9.609], [1.5, 8.872, 10.568], [4.267, 8.167, 5.076], [3.259, 9.254, 5.826], [3.869, 7.798, 8.194], [1.657, 8.867, 5.715], [5.261, 3.991, 5.829], [6.732, 10.995, 15.761], [8.261, 5.67, 10.204], [1.845, 8.958, 13.159], [4.216, 2.88, 5.204], [3.875, 8.016, 11.78], [6.609, 1.562, 16.912], [7.143, 5.889, 13.867], [3.666, 3.14, 9.811], [1.594, 2.156, 5.598], [10.28, 0.24, 5.951], [2.362, 7.375, 8.622], [4.889, 8.017, 9.355], [9.166, 9.379, 13.122], [8.092, 7.309, 8.139], [8.273, 1.766, 9.392], [3.937, 0.794, 11.151], [6.574, 3.799, 10.333], [3.715, 9.208, 7.396], [6.942, 5.208, 11.007], [8.478, 8.134, 10.822], [5.203, 6.975, 5.755], [5.896, 6.462, 11.062], [8.313, 3.641, 7.723], [6.518, 1.367, 11.293], [8.756, 8.014, 12.452], [0.012, 2.103, 7.749], [10.393, 7.037, 9.407], [4.516, 6.73, 7.195], [3.172, 1.799, 5.875], [5.078, 5.465, 5.129], [3.427, 1.845, 7.486], [0.487, 4.43, 12.136], [10.149, 3.582, 9.735], [3.462, 0.288, 5.319], [4.916, 3.97, 7.442], [5.45, 0.164, 13.349], [5.961, 9.328, 11.192], [9.313, 2.744, 8.617], [0.691, 5.911, 12.729], [0.502, 9.185, 8.057], [2.373, 3.076, 15.915], [3.394, 4.995, 21.962], [0.918, 3.24, 23.72], [3.727, 6.745, 23.774], [8.976, 3.238, 23.774], [0.918, 6.742, 23.72], [2.256, 1.534, 18.192], [8.472, 6.711, 18.24], [2.284, 10.242, 22.247], [6.166, 10.243, 23.718], [4.872, 8.491, 23.348], [-0.38, 4.987, 23.349], [3.394, 1.493, 21.963], [0.866, 8.492, 21.761], [-0.381, 8.488, 23.348], [4.849, 6.783, 19.528], [-0.386, 10.308, 19.473], [-0.378, 1.488, 23.35], [7.535, 10.241, 22.247], [1.929, 6.688, 20.104], [4.466, 4.767, 17.179], [8.646, 1.489, 21.962], [3.203, 3.376, 18.135], [6.117, 8.488, 21.761], [1.67, 8.668, 17.957], [0.918, 10.24, 23.72], [7.315, 6.72, 20.138], [6.168, 6.743, 23.721], [5.445, 3.298, 14.872], [2.115, 10.23, 20.09], [5.859, 5.075, 19.699], [7.147, 4.883, 12.584], [4.728, 3.334, 19.53], [0.666, 8.649, 19.712], [0.683, 5.058, 19.658], [2.283, 6.744, 22.247], [4.869, 1.491, 23.349], [3.726, 10.241, 23.774], [6.164, 3.24, 23.719], [3.118, 10.072, 17.976], [1.073, 1.635, 16.246], [8.977, 6.739, 23.772], [0.866, 4.991, 21.764], [4.736, 10.214, 19.339], [7.533, 3.238, 22.248], [7.534, 6.739, 22.246], [3.724, 3.244, 23.775], [7.082, 8.189, 17.93], [7.064, 5.076, 18.036], [-0.292, 2.073, 17.693], [8.644, 4.987, 21.963], [7.241, 3.259, 20.106], [2.284, 3.243, 22.247], [6.116, 1.49, 21.762], [-0.52, 3.095, 20.04], [4.869, 4.992, 23.35], [8.616, 3.131, 18.594], [6.114, 4.992, 21.764], [2.312, 10.589, 16.094], [0.867, 1.493, 21.762], [8.645, 8.49, 21.96], [6.04, 8.513, 19.593], [0.028, 1.21, 14.681], [4.327, 8.832, 17.058], [5.893, 1.343, 19.709], [2.055, 3.362, 20.022], [3.395, 8.493, 21.96], [8.976, 10.238, 23.774], [0.707, 1.464, 19.645], [-0.52, 7.024, 19.508], [6.194, 4.53, 16.13], [7.087, 10.209, 20.222], [7.488, 2.936, 16.557], [7.83, 1.922, 13.772], [1.779, 4.842, 17.96], [3.212, 6.791, 17.86], [0.451, 0.288, 12.367], [3.563, 2.952, 12.58], [3.483, 4.684, 14.129], [7.389, 1.32, 18.332], [4.123, 1.316, 14.818], [0.418, 8.735, 15.333], [-0.916, 4.86, 18.243], [9.608, 2.198, 11.921], [9.43, 7.096, 16.574], [6.239, 8.682, 15.617], [-0.164, 4.931, 15.956], [5.045, 1.753, 17.414]]}, "run_times": ["melt and quench of 2 cells with the learned potential PET-MAD, 64 runs (160 atoms): 2,636 to 7,212 s each on 4 vCPUs (AMD EPYC, Intel Xeon).", "r²SCAN relaxation, 127 runs (160 atoms): 93 to 1,221 s each on 16 vCPUs (AMD EPYC, Intel Xeon).", "HSE06 single point, 4 runs (160 atoms): 686 to 1,504 s each on 16 vCPUs (AMD EPYC, Intel Xeon)."]}